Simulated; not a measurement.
{"formula": "CaPtInSn", "space_group": "C2/m", "property": "electric field gradients and quadrupole couplings", "method": {"name": "r²SCAN", "program": "dft", "known_error": "These runs use's own PAW data, which differ from the ground state's."}, "notes": ["The gradients are for atoms at rest. Vzz is the tensor's principal value of largest size. A coupling is the size of eQVzz/h, for the isotope's tabulated quadrupole moment Q (Stone, IAEA, INDC(NDS)-0833, 2021).", "Spin–orbit coupling is left out, which can move the gradients at and beside Pt, In and Sn. In our tests it moved some heavy elements' by next to nothing, and Bi's in Bi₂Se₃ by over half.", "We haven't compared a gradient at Pt with measurement, so the known error doesn't cover it."], "caution": "Some of these results are doubtful; see the notes after them.", "values": {"sites": {"Ca": {"Vzz_1e21_V_per_m2": -2.74, "asymmetry": 0.99, "isotope": "43Ca", "quadrupole_coupling_size_MHz": 2.71, "highest_NQR_line_MHz": 0.519}, "Pt": {"Vzz_1e21_V_per_m2": -7.19, "asymmetry": 0.73, "Vzz_axis": "along b"}, "In": {"Vzz_1e21_V_per_m2": 6.03, "asymmetry": 0.12, "isotope": "115In", "quadrupole_coupling_size_MHz": 113, "highest_NQR_line_MHz": 18.8}, "Sn": {"Vzz_1e21_V_per_m2": 13.6, "asymmetry": 0.19}}}, "structure": {"cell": {"a": 10.794, "b": 4.447, "c": 7.55, "beta": 90.84}, "sites": [["Ca", "4i", 0.0704, 0, 0.2493], ["Pt", "4i", 0.2105, 0, 0.7406], ["In", "4i", 0.3568, 0, 0.0466], ["Sn", "4i", 0.3608, 0, 0.4495]], "relaxed_in": "r²SCAN", "starting_structure": "a calculated one from the Open Quantum Materials Database"}, "ground_state": {"method": "r²SCAN", "program": "dft", "energy_above_hull_meV_per_atom": 0, "magnetic_order": "none"}, "notes_on_the_results": {"notes": ["By Löwdin's projections in the DFT code, Pt's d orbitals hold 9.09 electrons, and dxy + dx²−y² − (dxz + dyz)/2 − dz² is −0.01, with z along the axis of Vzz. These counts move charge from anions to cations, so they compare only between sites with like neighbours, and to about 0.03 electron. A positive imbalance makes Vzz more positive, but uneven p orbitals, which aren't counted, often outweigh it.", "The gradient at Pt is what is left of large parts that cancel.", "At Ca, In and Sn, a coarser mesh of k-points may change the gradient by up to a quarter, or by 0.04 × 10²¹ V/m² where it is small.", "Where the asymmetry is near 1, Vzz's sign and axis say little."]}, "run_times": {"this_property": ["r²SCAN single point with electric field gradients (8 atoms, 2,240 k-points): 22 s on 16 vCPUs (AMD EPYC).", "r²SCAN single point with electric field gradients on a coarser k-mesh as a check (8 atoms, 1,080 k-points): 2.3 min on 4 vCPUs (Intel Xeon).", "r²SCAN single point (8 atoms, 540 k-points): 7 s on 16 vCPUs (AMD EPYC).", "Together these used 17 vCPU-minutes."]}}